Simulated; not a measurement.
{"formula": "CaAl3AmO7", "space_group": "P2_1", "property": "refractive index and optical absorption", "method": {"name": "r²SCAN by independent particles, moved to HSE06's gap, without excitons, local fields, phonons or spin–orbit coupling", "program": "dft", "known_error": "We have no test on magnets, and in our tests on 54 other crystals with direct gaps over 1.2 eV, it missed the refractive index measured below the gap by 3% on average."}, "notes": ["Spin–orbit coupling, which is left out, splits a partly filled f shell, and may change the gap and this spectrum markedly.", "The onsets share the error of HSE06's gap. We have no test on such magnets, and in our tests on four magnetic dioxides of actinides HSE06 missed the measured gap by 0.3 eV on average.", "Coordinates of k are in the reciprocal axes of the conventional cell.", "The remaining notes are on the crystal's structure and ground state.", "Nearly all the compounds of Am from which the hull is built are copies of like elements' compounds, so a missing competing phase is likelier than usual.", "A partly filled 5f shell has several states in r²SCAN, and a calculation can end in one that is up to 0.1 eV per atom above the lowest, with another gap and another ranking of the magnetic orders. In our tests against measurement, r²SCAN bound trivalent americium too weakly, by about 0.8 eV for each Am atom, and tetravalent by 0.4. So it can make americium divalent where it really isn't.", "The ground state's moments on americium are the spins alone, without the orbital moments that spin–orbit coupling brings. In trivalent americium, the usual kind, the orbital moment cancels the spin, so americium may really have no moment.", "r²SCAN puts the filled 5f levels of americium too high and the empty ones too low, so the real gap may be much wider than r²SCAN's, as it was by 1.5 to 2 eV in our tests of three dioxides.", "With spin–orbit coupling a gap in r²SCAN is usually too narrow, so it needn't be nearer the real one than the gap without.", "r²SCAN can choose the wrong magnetic order, or give one to a crystal that really has none."], "caution": "Some of these results are doubtful; see the notes after them.", "values": {"refractive_index_at_long_wavelengths": 1.71, "electronic_permittivity": 2.91, "refractive_index_at_589_nm": 1.73, "refractive_index_at_589_nm_by_polarisation": {"nearly perpendicular to the bc plane": 1.71, "at 4° from c": 1.72, "along b": 1.74}, "birefringence_at_long_wavelengths": 0.023, "birefringence_at_589_nm": 0.033, "abbe_number": 47, "onset_of_direct_absorption_at_1_per_μm_eV": 3.44, "onset_above_band_gap_eV": 0.02, "onset_of_direct_absorption_at_10_per_μm_eV": 5.69, "direct_absorption_at_589_nm_per_μm": 0, "efficiency_of_an_ideal_solar_cell_0.5_μm_thick_by_direct_absorption_percent": 1.2}, "structure": {"cell": {"a": 5.119, "b": 7.744, "c": 7.752, "beta": 89.94}, "sites": [["Ca", "2a", 0.0231, 0, 0.4214], ["Al", "2a", 0.4566, 0.486, 0.8895], ["Al", "2a", 0.4641, 0.1985, 0.6029], ["Al", "2a", 0.4981, 0.3415, 0.2418], ["Am", "2a", 0.0047, 0.6807, 0.0933], ["O", "2a", 0.1978, 0.6972, 0.3814], ["O", "2a", 0.2048, 0.9794, 0.1009], ["O", "2a", 0.2886, 0.4204, 0.0797], ["O", "2a", 0.3064, 0.6874, 0.8615], ["O", "2a", 0.307, 0.0086, 0.676], ["O", "2a", 0.3161, 0.3554, 0.7331], ["O", "2a", 0.3215, 0.2349, 0.4016]], "relaxed_in": "r²SCAN", "starting_structure": "a guess, made by putting other elements into another crystal's structure, with its cell estimated from like compounds, by learned potentials and a fit to DFT's volumes"}, "ground_state": {"method": "r²SCAN", "program": "dft", "energy_above_hull_meV_per_atom": 20, "magnetic_order": "ferromagnetic", "kind_of_order_is_decided_in_this_method": false}, "notes_on_the_results": {"notes": ["Every transition is moved up by 2.69 eV, which makes the least direct gap 3.44 eV, as in HSE06. The band gap in HSE06 is 3.42 eV, and without phonons nothing is absorbed between the two.", "The transition across r²SCAN's least direct gap, at the zone-boundary point k = (0.5, 0, 0), is forbidden or nearly so: its Kane energy 2|p|²/m is under 0.01 eV. No transition at that point up to 3.0 eV higher has a mean Kane energy of 1 eV.", "Some polarisation reaches 1 per μm at 3.44 eV, but from 4.41 to 5.56 eV none does, and only at 5.65 eV do they all. The first polarisation lies along b and the last at 25° from a, 90° apart. In between, the strongest absorption falls back to 0.00 per μm, at 4.56 eV.", "Up to 10 eV, the mean ε₂, smoothed by 0.1 eV, has a peak of 0.46 at 5.8 eV.", "The shift exceeds the gap that it corrects, so the strength of the absorption near the edge is uncertain. Where that absorption is strong, the index is uncertain too, even at long wavelengths. In a magnet one shift for all transitions is crude, and those within an ion's own shell, which colour many such crystals, are missing. With Am, spin–orbit coupling could lower the edge by anything from almost nothing to about 1.2 eV, and no value from this spectrum is corrected for that. If p, d or f levels of Am form a band edge, spin–orbit coupling mixes them, which can brighten a weak or forbidden transition, though not one that parity forbids, and can shrink the spread between polarisations. r²SCAN misplaces the f levels of Am, so the transitions from or to them are unreliable.", "A weaker band lies below the main absorption, and the onset at 1 per μm may be either's.", "The remaining notes are on the crystal's structure and ground state.", "The magnetic order is undecided, since the lowest states are too close to rank with confidence."]}, "run_times": {"this_property": ["HSE06 single point with band energies, 2 runs (24 atoms, 24 k-points, bands at 5 k-points, spin-polarised): 6.9 to 7.1 min each on 16 vCPUs (Intel Xeon).", "PBEsol+U single point, 2 runs (24 atoms, 12 k-points, spin-polarised): 37 to 75 s each on 4 vCPUs (Intel Xeon).", "PBEsol+U search for the lowest filling of the orbitals (24 atoms, 12 k-points, spin-polarised, light settings): 2.5 min on 4 vCPUs (Intel Xeon).", "r²SCAN single point with independent-particle optics, 2 runs (24 atoms, 128 k-points, spin-polarised): 2.2 min (1 k-point for the optics, 65 empty bands) and 25 min (102 empty bands, k·p interpolation between the k-points) on 16 vCPUs (Intel Xeon).", "Together these used 11 vCPU-hours."]}}